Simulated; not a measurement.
{"formula": "Rb3TaCl7", "space_group": "P4/mbm", "property": "electric field gradients and quadrupole couplings", "method": {"name": "r²SCAN+rVV10", "program": "dft", "known_error": "In our tests on 74 crystals, none a known magnet or with a U, 83 quadrupole couplings lay typically 10% from the measured ones, but small ones can be far off, and in four salts with nearly degenerate d orbitals Fe's Mössbauer splittings were mostly 1.6 to 3 times too large."}, "notes": ["The gradients are for atoms at rest. Vzz is the tensor's principal value of largest size. A coupling is the size of eQVzz/h, for the isotope's tabulated quadrupole moment Q (Stone, IAEA, INDC(NDS)-0833, 2021). A site's number counts its element's sites in the structure's order.", "Spin–orbit coupling is left out, which can move the gradients at and beside Ta. In our tests it moved some heavy elements' by next to nothing, and Bi's in Bi₂Se₃ by over half.", "The gradients are those of the magnetic state, whose order, uneven filling of the orbitals or slight distortion can give a site a gradient or an asymmetry that the structure's symmetry forbids. Where it makes a site's atoms differ, the largest is given. An NQR line leaves out the hyperfine field of that order, which would split it.", "The remaining notes are on the crystal's structure and ground state.", "Without a U, the gap in r²SCAN+rVV10 of a compound with moments on an open d shell can be several times too narrow.", "The magnetic orders were compared without spin–orbit coupling, which is strong on Ta, and can change which is lowest.", "r²SCAN+rVV10 can choose the wrong magnetic order, or give one to a crystal that really has none."], "caution": "The crystal's structure or ground state is in some doubt; see the notes after the results.", "values": {"sites": {"Rb1": {"Vzz_1e21_V_per_m2": -4.0, "asymmetry": 0.0, "isotope": "87Rb", "quadrupole_coupling_size_MHz": 12.9, "highest_NQR_line_MHz": 6.45}, "Rb2": {"Vzz_1e21_V_per_m2": -0.15, "asymmetry": 0.6, "isotope": "87Rb", "quadrupole_coupling_size_MHz": 0.485, "highest_NQR_line_MHz": 0.257}, "Ta": {"Vzz_1e21_V_per_m2": 29.8, "asymmetry": 0.08, "isotope": "181Ta", "quadrupole_coupling_size_MHz": 2286, "highest_NQR_line_MHz": 490}, "Cl1": {"Vzz_1e21_V_per_m2": 0.43, "asymmetry": 0.0, "Vzz_axis": "along c (towards a neighbouring Rb)", "isotope": "35Cl", "quadrupole_coupling_size_MHz": 0.845, "highest_NQR_line_MHz": 0.422}, "Cl2": {"Vzz_1e21_V_per_m2": 7.41, "asymmetry": 0.75, "Vzz_axis": "at right angles to c (towards a neighbouring Ta)", "isotope": "35Cl", "quadrupole_coupling_size_MHz": 14.6, "highest_NQR_line_MHz": 7.98}, "Cl3": {"Vzz_1e21_V_per_m2": 8.08, "asymmetry": 0.11, "Vzz_axis": "towards a neighbouring Ta", "isotope": "35Cl", "quadrupole_coupling_size_MHz": 16.0, "highest_NQR_line_MHz": 7.99}}}, "structure": {"cell": {"a": 9.824, "c": 6.845}, "sites": [["Rb", "2a", 0, 0, 0], ["Rb", "4h", 0.1763, 0.6763, 0.5], ["Ta", "2d", 0, 0.5, 0], ["Cl", "2b", 0, 0, 0.5], ["Cl", "4g", 0.1738, 0.6738, 0], ["Cl", "8k", 0.3787, 0.8787, 0.2485]], "relaxed_in": "r²SCAN+rVV10", "starting_structure": "a calculated one from the Alexandria database"}, "ground_state": {"method": "r²SCAN+rVV10", "program": "dft", "energy_above_hull_meV_per_atom": 46, "magnetic_order": "ferromagnetic", "kind_of_order_is_decided_in_this_method": false}, "notes_on_the_results": {"notes": ["By Löwdin's projections, Cl1's p orbital along the axis of Vzz holds 1.93 electrons, and the two across it 1.94 each on average; Cl2's p orbital along the axis of Vzz holds 1.73 electrons, and the two across it 1.89 each on average; Cl3's p orbital along the axis of Vzz holds 1.73 electrons, and the two across it 1.88 each on average. These counts move charge from anions to cations, so they compare only between sites with like neighbours, and to about 0.03 electron. In our tests an imbalance of under 0.2 electron followed the gradient poorly.", "The remaining notes are on the crystal's structure and ground state.", "The magnetic order is undecided, since the lowest states are too close to rank with confidence.", "The gap depends on the order: in r²SCAN+rVV10 and on the same k-points, another state, with opposed spins and no net moment, has a gap that is 0.16 eV wider."]}, "run_times": {"this_property": ["r²SCAN+rVV10 single point with electric field gradients (22 atoms, 72 k-points, spin-polarised): 56 s on 16 vCPUs (AMD EPYC).", "r²SCAN+rVV10 single point (22 atoms, 72 k-points, spin-polarised): 64 s on 16 vCPUs (Intel Xeon).", "Together these used 32 vCPU-minutes."]}}